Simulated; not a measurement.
{"formula": "AgCd2AlO4", "space_group": "I-42m", "property": "elastic stiffness", "method": {"name": "r²SCAN, from the stresses under strains of about 1% with the atoms relaxed, at 0 K", "program": "dft", "known_error": "In our tests of r²SCAN on semiconductors and insulators without moments, the bulk modulus was typically 6% from the measured one (167 crystals), and the shear modulus 4%, mostly too high (57)."}, "notes": ["The constants are the independent ones, in Voigt's notation, with x along a and y in the plane of a and b.", "The first three moduli are a polycrystal's, as Hill's means of Reuss's and Voigt's bounds, and they give the sound speeds and the Debye temperature. The hydrostatic bulk modulus is a single crystal's, in the limit of zero pressure. The minimum conductivity is Cahill's estimate of what vibrations alone would carry in the same solid fully disordered, at high temperature, and isn't the crystal's.", "An elastically stable crystal can still have unstable vibrations.", "The remaining notes are on the crystal's structure and ground state.", "r²SCAN puts Cu's and Ag's filled d levels too high, so such a compound's gap is typically 0.8 to 1.5 eV too narrow, and can close."], "structure": {"cell": {"a": 5.115, "c": 8.757}, "sites": [["Ag", "2a", 0, 0, 0], ["Cd", "4d", 0, 0.5, 0.25], ["Al", "2b", 0, 0, 0.5], ["O", "8i", 0.2011, 0.2011, 0.3854]], "relaxed_in": "r²SCAN", "starting_structure": "a calculated one from the Alexandria database"}, "values": {"bulk_modulus_GPa": 113, "shear_modulus_GPa": 21.0, "young_modulus_GPa": 59.2, "poisson_ratio": 0.41, "elastically_stable": true, "elastic_constants_GPa": {"C11": 146, "C12": 118, "C13": 104, "C33": 109, "C44": 29.3, "C66": 34.4}, "density_g_per_cm3": 6.14, "hydrostatic_bulk_modulus_GPa": 108, "bulk_modulus_bounds_GPa": [108, 117], "shear_modulus_bounds_GPa": [18.4, 23.5], "universal_anisotropy_index": 1.5, "bulk_over_shear_modulus": 5.37, "young_moduli_along_x_y_z_GPa": [38.5, 38.5, 26.2], "linear_compressibilities_along_x_y_z_per_TPa": [0.61, 0.61, 8.04], "longitudinal_sound_speed_km_per_s": 4.78, "transverse_sound_speed_km_per_s": 1.85, "mean_sound_speed_km_per_s": 2.1, "debye_temperature_K": 257, "minimum_lattice_thermal_conductivity_W_per_m_K": 0.8}, "ground_state": {"method": "r²SCAN", "program": "dft", "energy_above_hull_meV_per_atom": 93, "magnetic_order": "none"}, "run_times": {"this_property": ["r²SCAN relaxation in a fixed cell for the elastic constants, 4 runs (8 atoms, 13×13×13 k-mesh): from 2.4 min (7 steps) to 3.4 min (6 steps) on 16 vCPUs (AMD EPYC), summing to 12 min."]}}